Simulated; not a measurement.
{"material": "MoP on GaN(10-10)", "family": "contacts to nitride semiconductors", "design": {"semiconductor": "GaN", "face": "(10-10)", "contact": "MoP"}, "name": "MoP on GaN(10-10)", "semiconductor": "GaN", "semiconductor_face": "(10-10)", "contact": "MoP", "contact_structure": "relaxed from COD 1539074", "contact_space_group": "P-6m2", "spin": "none, so any magnetic order is left out", "terminating_element": null, "segregated_element": null, "method": "Periodic cells of alternating semiconductor and contact, each with two interfaces and its own orientation of the contact, which takes the strain. The learned potential PET-MAD chose each cell's endings and arrangement. Our DFT code then relaxed all but the semiconductor's middle in r²SCAN (PAW, 480 eV). A barrier joins r²SCAN's Fermi level to the bulk's HSE06 band edges through the electrostatic potential in that middle, with spin–orbit coupling in the valence edge. It and the interface energy are means of the cell's two interfaces. The interface energy is against the bulk semiconductor and the strained contact, whose strain energy is the learned potential's, at the chemical potentials given, which are in the middle of any range that is left free, and against the pure element for any added atoms. That with no reservoir has each cell at the potentials that favour it least, of those that the two crystals allow. A relaxation has settled once its forces are under 0.12 eV/Å and the next step promises under 0.03 eV, or once they are under 0.35 eV/Å and two steps have gained under 0.03 eV.", "check_against_measurements": {"summary": "This method failed its comparison with measurements on such contacts. Against published electron barriers of 13 contacts on GaN and AlN, it was 1.16 eV off (root mean square), though studies of n-type and p-type layers differ by more than that among themselves. Within one study, the difference between two contacts was 1.00 eV off, which is worse than the 0.42 eV of predicting none. AlGaN₂, BN, most compounds and interface energies are unchecked. That comparison came before the search was made to favour stoichiometric faces, and a rerun of most of its cases was still worse than predicting none. The calculated gaps of GaN and AlN are 3.15 and 5.61 eV, against a measured 3.43 (Liu et al., MRS Proceedings) and 6.02 (Physical Review B 82, 075208, 2010). So these values are this method's, and aren't known to be a real contact's.", "properties": {}}, "notes": ["every interface is clean and at 0 K; the search lets the outer 3 to 4 Å of each crystal mix, which for a reactive metal can take up most or all of the contact, as that may be only 11 Å thick", "the search is short and can miss the lowest arrangement, and the barriers have no image lowering or band bending", "the k-mesh is shifted to leave out the zone's centre, so states at a band's very edge aren't sampled; a negative barrier means that the Fermi level lies in the band, and its size is rough", "VASP supplied the band edges' small steps from the k-mesh to the true extrema, and the spin–orbit shift", "in choosing the cells, any more or less N than a stoichiometric face has was priced at whichever end of the semiconductor's range of chemical potentials favours it least"], "electron_barrier_eV": 0.97, "hole_barrier_eV": 2.18, "hse06_band_gap_eV": 3.15, "interface_energy_J_per_m2": 2.3, "interface_energy_with_no_reservoir_J_per_m2": 2.49, "values_are": "means over the cells", "cells_without_a_result": 0, "barrier_standard_error_eV": 0.14, "barrier_standard_error_is": "from the 0.27 eV by which such a contact's cells usually scatter", "chemical_potentials_against_the_elements_eV": {"Ga": -0.65, "N": -0.65, "Mo": -0.71, "P": -0.71}, "cells": [{"contact_face": "(10-11)", "contact_strains_percent": [1.7, -5.0], "area_angstrom2": 66.2, "formula": "Ga64Mo28N64P30", "electron_barrier_eV": 0.87, "hole_barrier_eV": 2.29, "interface_energy_J_per_m2": 2.35, "rough_electron_barriers_at_the_semiconductors_upper_and_lower_faces_from_the_field_in_its_middle_eV": [1.09, 0.65], "k_mesh": [4, 4, 1], "largest_force_eV_per_angstrom": 0.112, "relaxation_settled": true, "thickest_mixed_layer_angstrom": 0.0, "contact_atoms": 58, "contact_atoms_over_3.6_angstrom_from_the_semiconductors": 40, "structure_from_the_learned_potential": {"lattice_angstrom": [[6.377, 0.0, 0.0], [0.0, 10.388, 0.0], [-2.87, 0.214, 35.211]], "species": ["P", "P", "P", "P", "P", "Mo", "Mo", "Mo", "Mo", "Mo", "P", "P", "P", "P", "Mo", "P", "Mo", "Mo", "N", "Ga", "Ga", "N", "N", "Ga", "N", "Ga", "Ga", "N", "N", "Ga", "N", "Ga", "N", "Ga", "N", "Ga", "Ga", "N", "N", "Ga", "Ga", "N", "N", "N", "N", "Ga", "N", "Ga", "Ga", "Ga", "Ga", "N", "Ga", "N", "Ga", "N", "Ga", "N", "Ga", "N", "Ga", "N", "Ga", "N", "Ga", "N", "Ga", "N", "Ga", "N", "Ga", "N", "Ga", "N", "Ga", "N", "Ga", "N", "Ga", "N", "Ga", "N", "Ga", "N", "Ga", "N", "Ga", "N", "Ga", "N", "Ga", "N", "Ga", "N", "Ga", "N", "Ga", "N", "Ga", "N", "Ga", "N", "Ga", "N", "Ga", "N", "Ga", "N", "Ga", "N", "Ga", "N", "Ga", "N", "Ga", "Ga", "Ga", "Ga", "N", "N", "N", "N", "Ga", "N", "N", "Ga", "Ga", "Ga", "N", "N", "N", "Ga", "Ga", "N", "N", "N", "Ga", "Ga", "Ga", "Ga", "N", "Ga", "N", "N", "N", "Ga", "P", "P", "P", "P", "P", "Mo", "Mo", "Mo", "Mo", "Mo", "P", "P", "P", "P", "P", "Mo", "Mo", "Mo", "Mo", "Mo", "P", "P", "P", "P", "P", "Mo", "Mo", "Mo", "Mo", "Mo", "P", "P", "P", "P", "P", "Mo", "Mo", "Mo", "Mo", "Mo"], "cartesian_positions_angstrom": [[1.344, 3.869, -14.557], [2.526, 8.036, -14.443], [3.899, 1.776, -14.462], [5.114, 5.934, -14.385], [0.005, 10.094, -14.339], [1.499, 1.499, -14.132], [5.401, 3.569, -14.132], [2.754, 5.685, -14.097], [4.025, 9.811, -14.009], [0.156, 7.697, -13.917], [6.292, 2.042, -12.409], [2.374, 0.179, -12.318], [3.906, 4.452, -12.331], [1.17, 6.108, -12.296], [1.508, 3.738, -12.121], [4.747, 8.093, -12.083], [3.971, 1.977, -12.05], [2.413, 8.125, -12.04], [4.87, 8.527, -10.351], [4.785, 0.184, -10.247], [4.732, 5.045, -10.175], [1.664, 8.406, -10.082], [4.707, 3.08, -10.088], [1.642, 10.345, -10.014], [1.569, 3.328, -10.024], [1.582, 5.262, -9.956], [0.021, 7.798, -9.278], [0.032, 0.615, -9.226], [6.275, 5.846, -9.229], [6.352, 2.575, -9.219], [3.235, 5.856, -9.178], [3.276, 7.796, -9.19], [3.198, 0.62, -9.12], [3.133, 2.581, -9.126], [6.372, 8.421, -7.422], [0.0, 10.379, -7.357], [6.345, 5.179, -7.349], [3.23, 8.423, -7.375], [6.359, 3.226, -7.365], [3.196, 5.186, -7.318], [3.204, 10.379, -7.299], [3.171, 3.239, -7.313], [1.577, 5.834, -6.465], [1.588, 0.631, -6.434], [4.8, 0.637, -6.429], [1.596, 7.788, -6.468], [4.781, 5.834, -6.423], [4.809, 7.784, -6.43], [4.78, 2.593, -6.423], [1.571, 2.594, -6.42], [4.788, 0.0, -4.583], [4.787, 8.432, -4.607], [4.784, 5.19, -4.579], [4.782, 3.237, -4.597], [1.592, -0.004, -4.588], [1.595, 8.425, -4.628], [1.591, 5.199, -4.597], [1.589, 3.243, -4.597], [3.188, 7.792, -3.682], [3.188, 5.836, -3.682], [3.188, 2.599, -3.682], [3.188, 0.642, -3.682], [6.377, 7.792, -3.682], [6.377, 5.836, -3.682], [6.377, 2.599, -3.682], [6.377, 0.642, -3.682], [6.377, 0.002, -1.841], [6.377, 8.433, -1.841], [6.377, 5.196, -1.841], [6.377, 3.239, -1.841], [3.188, 0.002, -1.841], [3.188, 8.433, -1.841], [3.188, 5.196, -1.841], [3.188, 3.239, -1.841], [4.783, 7.792, -0.92], [4.783, 5.836, -0.92], [4.783, 2.599, -0.92], [4.783, 0.642, -0.92], [1.594, 7.792, -0.92], [1.594, 5.836, -0.92], [1.594, 2.599, -0.92], [1.594, 0.642, -0.92], [1.594, 0.002, 0.92], [1.594, 8.433, 0.92], [1.594, 5.196, 0.92], [1.594, 3.239, 0.92], [4.783, 0.002, 0.92], [4.783, 8.433, 0.92], [4.783, 5.196, 0.92], [4.783, 3.239, 0.92], [6.377, 7.792, 1.841], [6.377, 5.836, 1.841], [6.377, 2.599, 1.841], [6.377, 0.642, 1.841], [3.188, 7.792, 1.841], [3.188, 5.836, 1.841], [3.188, 2.599, 1.841], [3.188, 0.642, 1.841], [3.188, 0.002, 3.682], [3.188, 8.433, 3.682], [3.188, 5.196, 3.682], [3.188, 3.239, 3.682], [6.377, 0.002, 3.682], [6.377, 8.433, 3.682], [6.377, 5.196, 3.682], [6.377, 3.239, 3.682], [1.594, 7.795, 4.596], [1.598, 5.839, 4.601], [1.599, 2.596, 4.584], [1.591, 0.64, 4.606], [4.78, 7.794, 4.592], [4.778, 5.837, 4.605], [4.782, 2.596, 4.583], [4.783, 0.64, 4.61], [1.609, 5.2, 6.431], [4.777, 5.198, 6.441], [1.586, 10.387, 6.441], [4.78, 10.391, 6.449], [1.618, 3.241, 6.421], [4.793, 3.242, 6.422], [4.76, 8.437, 6.438], [1.586, 8.432, 6.447], [0.015, 2.582, 7.29], [0.003, 5.855, 7.32], [3.179, 0.644, 7.362], [3.212, 2.605, 7.336], [6.351, 7.808, 7.341], [3.181, 7.783, 7.356], [6.376, 0.632, 7.394], [3.191, 5.83, 7.407], [0.071, 3.259, 9.096], [0.075, 5.202, 9.127], [3.141, 10.366, 9.183], [6.309, 8.451, 9.191], [3.235, 3.27, 9.191], [3.158, 8.418, 9.216], [0.011, 10.4, 9.268], [3.169, 5.216, 9.278], [1.633, 2.554, 9.973], [1.531, 7.762, 10.017], [4.718, 0.704, 10.071], [4.87, 2.713, 10.105], [4.87, 5.767, 10.131], [1.544, 5.87, 10.154], [1.628, 0.642, 10.181], [4.748, 7.859, 10.269], [5.241, 5.158, 11.754], [4.427, 0.68, 11.788], [0.48, 9.036, 12.26], [1.584, 2.99, 12.302], [3.036, 7.039, 12.394], [1.957, 0.527, 12.473], [0.666, 6.652, 12.6], [5.581, 2.682, 12.645], [4.532, 8.831, 12.748], [3.167, 4.73, 12.825], [0.226, 1.088, 14.231], [2.809, 9.466, 14.32], [5.388, 7.282, 14.372], [4.062, 3.167, 14.388], [1.459, 5.259, 14.415], [0.464, 9.114, 14.724], [1.685, 2.865, 14.76], [2.991, 7.056, 14.805], [4.269, 0.813, 14.803], [5.506, 4.96, 14.829], [2.604, 1.37, 16.496], [3.871, 5.544, 16.533], [5.147, 9.688, 16.5], [0.05, 3.442, 16.492], [1.321, 7.627, 16.529], [2.792, 9.413, 16.9], [4.066, 3.17, 16.878], [5.347, 7.345, 16.887], [0.257, 1.072, 16.855], [1.517, 5.257, 16.889], [1.146, 9.989, 18.681], [2.436, 3.759, 18.625], [3.669, 7.936, 18.689], [4.985, 1.663, 18.59], [6.243, 5.827, 18.64], [1.331, 7.63, 19.022], [2.642, 1.387, 18.997], [3.876, 5.589, 18.989], [5.146, 9.708, 19.036], [0.092, 3.448, 18.963]]}, "structure_relaxed_in_r2scan": {"lattice_angstrom": [[6.377, 0.0, 0.0], [0.0, 10.388, 0.0], [-2.883, 0.258, 35.184]], "species": ["P", "P", "P", "P", "P", "Mo", "Mo", "Mo", "Mo", "Mo", "P", "P", "P", "P", "Mo", "P", "Mo", "Mo", "N", "Ga", "Ga", "N", "N", "Ga", "N", "Ga", "Ga", "N", "N", "Ga", "N", "Ga", "N", "Ga", "N", "Ga", "Ga", "N", "N", "Ga", "Ga", "N", "N", "N", "N", "Ga", "N", "Ga", "Ga", "Ga", "Ga", "N", "Ga", "N", "Ga", "N", "Ga", "N", "Ga", "N", "Ga", "N", "Ga", "N", "Ga", "N", "Ga", "N", "Ga", "N", "Ga", "N", "Ga", "N", "Ga", "N", "Ga", "N", "Ga", "N", "Ga", "N", "Ga", "N", "Ga", "N", "Ga", "N", "Ga", "N", "Ga", "N", "Ga", "N", "Ga", "N", "Ga", "N", "Ga", "N", "Ga", "N", "Ga", "N", "Ga", "N", "Ga", "N", "Ga", "N", "Ga", "N", "Ga", "N", "Ga", "Ga", "Ga", "Ga", "N", "N", "N", "N", "Ga", "N", "N", "Ga", "Ga", "Ga", "N", "N", "N", "Ga", "Ga", "N", "N", "N", "Ga", "Ga", "Ga", "Ga", "N", "Ga", "N", "N", "N", "Ga", "P", "P", "P", "P", "P", "Mo", "Mo", "Mo", "Mo", "Mo", "P", "P", "P", "P", "P", "Mo", "Mo", "Mo", "Mo", "Mo", "P", "P", "P", "P", "P", "Mo", "Mo", "Mo", "Mo", "Mo", "P", "P", "P", "P", "P", "Mo", "Mo", "Mo", "Mo", "Mo"], "cartesian_positions_angstrom": [[1.38, 3.865, -14.552], [2.571, 8.035, -14.438], [3.944, 1.792, -14.483], [5.156, 5.948, -14.428], [0.067, 10.104, -14.397], [1.562, 1.503, -14.124], [5.441, 3.581, -14.126], [2.796, 5.696, -14.106], [4.092, 9.812, -13.984], [0.212, 7.699, -13.939], [6.323, 2.039, -12.45], [2.429, 0.191, -12.322], [3.951, 4.507, -12.339], [1.187, 6.106, -12.32], [1.556, 3.733, -12.122], [4.771, 8.122, -12.114], [3.994, 2.002, -12.05], [2.427, 8.114, -11.994], [4.859, 8.547, -10.347], [4.766, 0.221, -10.267], [4.732, 5.037, -10.166], [1.656, 8.405, -10.081], [4.698, 3.071, -10.064], [1.641, 10.354, -10.029], [1.554, 3.331, -10.002], [1.604, 5.266, -9.964], [0.002, 7.803, -9.288], [0.027, 0.622, -9.228], [6.289, 5.852, -9.235], [6.343, 2.573, -9.214], [3.244, 5.86, -9.166], [3.287, 7.797, -9.209], [3.181, 0.628, -9.102], [3.122, 2.582, -9.113], [6.368, 8.423, -7.424], [-0.004, 10.382, -7.373], [6.348, 5.186, -7.364], [3.224, 8.426, -7.38], [6.356, 3.234, -7.356], [3.195, 5.192, -7.321], [3.196, 10.382, -7.305], [3.168, 3.247, -7.296], [1.576, 5.838, -6.459], [1.58, 0.632, -6.427], [4.798, 0.639, -6.428], [1.593, 7.79, -6.477], [4.784, 5.836, -6.422], [4.803, 7.786, -6.438], [4.777, 2.595, -6.425], [1.566, 2.594, -6.421], [4.788, 0.001, -4.589], [4.786, 8.433, -4.608], [4.784, 5.19, -4.584], [4.783, 3.238, -4.592], [1.589, -0.004, -4.591], [1.595, 8.425, -4.629], [1.59, 5.199, -4.601], [1.589, 3.244, -4.593], [3.188, 7.792, -3.682], [3.188, 5.836, -3.682], [3.188, 2.599, -3.682], [3.188, 0.642, -3.682], [6.377, 7.792, -3.682], [6.377, 5.836, -3.682], [6.377, 2.599, -3.682], [6.377, 0.642, -3.682], [6.377, 0.002, -1.841], [6.377, 8.433, -1.841], [6.377, 5.196, -1.841], [6.377, 3.239, -1.841], [3.188, 0.002, -1.841], [3.188, 8.433, -1.841], [3.188, 5.196, -1.841], [3.188, 3.239, -1.841], [4.783, 7.792, -0.92], [4.783, 5.836, -0.92], [4.783, 2.599, -0.92], [4.783, 0.642, -0.92], [1.594, 7.792, -0.92], [1.594, 5.836, -0.92], [1.594, 2.599, -0.92], [1.594, 0.642, -0.92], [1.594, 0.002, 0.92], [1.594, 8.433, 0.92], [1.594, 5.196, 0.92], [1.594, 3.239, 0.92], [4.783, 0.002, 0.92], [4.783, 8.433, 0.92], [4.783, 5.196, 0.92], [4.783, 3.239, 0.92], [6.377, 7.792, 1.841], [6.377, 5.836, 1.841], [6.377, 2.599, 1.841], [6.377, 0.642, 1.841], [3.188, 7.792, 1.841], [3.188, 5.836, 1.841], [3.188, 2.599, 1.841], [3.188, 0.642, 1.841], [3.188, 0.002, 3.682], [3.188, 8.433, 3.682], [3.188, 5.196, 3.682], [3.188, 3.239, 3.682], [6.377, 0.002, 3.682], [6.377, 8.433, 3.682], [6.377, 5.196, 3.682], [6.377, 3.239, 3.682], [1.593, 7.792, 4.601], [1.599, 5.836, 4.602], [1.599, 2.596, 4.592], [1.591, 0.64, 4.601], [4.78, 7.791, 4.597], [4.779, 5.834, 4.606], [4.781, 2.595, 4.591], [4.784, 0.64, 4.604], [1.608, 5.195, 6.444], [4.779, 5.194, 6.451], [1.586, 10.384, 6.443], [4.78, 10.388, 6.451], [1.616, 3.238, 6.422], [4.79, 3.239, 6.424], [4.764, 8.433, 6.435], [1.585, 8.428, 6.441], [0.012, 2.581, 7.306], [0.005, 5.848, 7.336], [3.179, 0.643, 7.352], [3.209, 2.601, 7.351], [6.353, 7.801, 7.348], [3.181, 7.779, 7.36], [6.374, 0.629, 7.386], [3.194, 5.826, 7.409], [0.061, 3.251, 9.106], [0.064, 5.193, 9.158], [3.151, 10.357, 9.185], [6.318, 8.447, 9.188], [3.225, 3.271, 9.197], [3.164, 8.412, 9.201], [0.005, 10.396, 9.268], [3.174, 5.217, 9.293], [1.624, 2.526, 9.97], [1.542, 7.773, 10.019], [4.722, 0.705, 10.042], [4.856, 2.702, 10.128], [4.872, 5.78, 10.152], [1.548, 5.878, 10.162], [1.624, 0.623, 10.155], [4.752, 7.864, 10.277], [5.26, 5.131, 11.803], [4.419, 0.703, 11.799], [0.476, 9.008, 12.254], [1.574, 2.974, 12.311], [3.054, 7.037, 12.398], [1.96, 0.52, 12.498], [0.687, 6.65, 12.598], [5.591, 2.726, 12.642], [4.527, 8.843, 12.742], [3.16, 4.732, 12.816], [0.213, 1.089, 14.19], [2.79, 9.435, 14.332], [5.373, 7.283, 14.351], [4.046, 3.151, 14.374], [1.428, 5.247, 14.412], [0.453, 9.12, 14.705], [1.69, 2.848, 14.747], [2.989, 7.033, 14.788], [4.248, 0.792, 14.724], [5.463, 4.957, 14.773], [2.615, 1.382, 16.469], [3.884, 5.547, 16.523], [5.141, 9.719, 16.469], [0.046, 3.466, 16.46], [1.316, 7.646, 16.51], [2.804, 9.432, 16.88], [4.077, 3.185, 16.863], [5.345, 7.377, 16.869], [0.267, 1.086, 16.837], [1.528, 5.281, 16.87], [1.156, 10.025, 18.627], [2.447, 3.782, 18.591], [3.683, 7.956, 18.647], [5.01, 1.697, 18.563], [6.257, 5.872, 18.586], [1.351, 7.679, 19.008], [2.663, 1.412, 18.98], [3.899, 5.614, 18.969], [5.164, 9.734, 19.0], [0.108, 3.497, 18.942]]}}, {"contact_face": "(10-11)", "contact_strains_percent": [1.7, -5.0], "area_angstrom2": 66.2, "formula": "Ga64Mo29N64P30", "electron_barrier_eV": 0.91, "hole_barrier_eV": 2.24, "interface_energy_J_per_m2": 2.4, "rough_electron_barriers_at_the_semiconductors_upper_and_lower_faces_from_the_field_in_its_middle_eV": [1.05, 0.76], "k_mesh": [4, 4, 1], "largest_force_eV_per_angstrom": 0.107, "relaxation_settled": true, "thickest_mixed_layer_angstrom": 0.0, "contact_atoms": 59, "contact_atoms_over_3.6_angstrom_from_the_semiconductors": 40, "structure_from_the_learned_potential": {"lattice_angstrom": [[6.377, 0.0, 0.0], [0.0, 10.388, 0.0], [0.789, 2.022, 35.257]], "species": ["P", "P", "P", "P", "P", "Mo", "Mo", "Mo", "Mo", "Mo", "P", "P", "P", "P", "Mo", "Mo", "Mo", "Mo", "P", "Ga", "N", "N", "Ga", "Ga", "Ga", "N", "N", "N", "Ga", "N", "Ga", "N", "N", "Ga", "Ga", "N", "N", "Ga", "Ga", "Ga", "Ga", "N", "N", "N", "N", "N", "N", "Ga", "Ga", "Ga", "Ga", "Ga", "N", "Ga", "N", "Ga", "N", "Ga", "N", "Ga", "N", "Ga", "N", "Ga", "N", "Ga", "N", "Ga", "N", "Ga", "N", "Ga", "N", "Ga", "N", "Ga", "N", "Ga", "N", "Ga", "N", "Ga", "N", "Ga", "N", "Ga", "N", "Ga", "N", "Ga", "N", "Ga", "N", "Ga", "N", "Ga", "N", "Ga", "N", "Ga", "N", "Ga", "N", "Ga", "N", "Ga", "N", "Ga", "N", "Ga", "N", "Ga", "N", "Ga", "N", "Ga", "Ga", "Ga", "N", "Ga", "N", "N", "N", "N", "Ga", "Ga", "Ga", "N", "N", "N", "Ga", "Ga", "N", "N", "N", "Ga", "Ga", "Ga", "N", "Ga", "N", "N", "Ga", "Ga", "N", "N", "Ga", "P", "P", "P", "P", "P", "Mo", "Mo", "Mo", "Mo", "Mo", "P", "P", "P", "P", "P", "Mo", "Mo", "Mo", "Mo", "Mo", "P", "P", "P", "P", "P", "Mo", "Mo", "Mo", "Mo", "Mo", "P", "P", "P", "P", "P", "Mo", "Mo", "Mo", "Mo", "Mo"], "cartesian_positions_angstrom": [[5.739, 3.881, -14.551], [1.897, 1.867, -14.538], [3.275, 6.012, -14.513], [0.668, 8.076, -14.481], [4.47, 10.131, -14.442], [1.704, 4.229, -14.195], [4.248, 2.103, -14.176], [0.443, 10.443, -14.142], [5.623, 6.221, -14.14], [3.055, 8.374, -14.019], [2.162, 10.039, -12.48], [3.358, 3.655, -12.461], [0.881, 5.678, -12.353], [5.697, 1.287, -12.253], [3.284, 6.028, -12.186], [5.708, 3.77, -12.131], [1.745, 1.97, -12.12], [0.862, 8.07, -12.055], [4.795, 7.832, -11.832], [4.848, 0.119, -10.213], [4.699, 8.517, -10.191], [1.589, 3.123, -10.155], [4.807, 5.214, -10.086], [1.542, 5.073, -10.08], [1.603, 10.405, -10.066], [1.471, 8.448, -10.065], [4.901, 3.272, -10.076], [3.145, 5.858, -9.27], [3.255, 2.598, -9.275], [3.25, 0.632, -9.229], [3.093, 7.817, -9.236], [0.012, 0.615, -9.14], [6.371, 5.845, -9.139], [0.04, 2.56, -9.147], [6.311, 7.785, -9.138], [3.206, 3.229, -7.404], [3.173, 8.425, -7.391], [3.215, 10.387, -7.361], [3.181, 5.18, -7.358], [6.369, 5.177, -7.312], [0.001, 10.376, -7.31], [6.338, 8.426, -7.331], [0.022, 3.229, -7.328], [4.763, 5.83, -6.442], [1.616, 0.631, -6.446], [1.598, 5.833, -6.442], [4.784, 0.642, -6.427], [1.623, 2.59, -6.439], [4.789, 2.598, -6.437], [1.584, 7.789, -6.437], [4.749, 7.784, -6.423], [4.781, 0.002, -4.585], [4.776, 8.432, -4.601], [4.779, 5.191, -4.587], [4.781, 3.238, -4.604], [1.599, 0.001, -4.593], [1.593, 8.431, -4.609], [1.598, 5.192, -4.59], [1.6, 3.236, -4.606], [3.188, 7.792, -3.682], [3.188, 5.836, -3.682], [3.188, 2.599, -3.682], [3.188, 0.642, -3.682], [6.377, 7.792, -3.682], [6.377, 5.836, -3.682], [6.377, 2.599, -3.682], [6.377, 0.642, -3.682], [6.377, 0.002, -1.841], [6.377, 8.433, -1.841], [6.377, 5.196, -1.841], [6.377, 3.239, -1.841], [3.188, 0.002, -1.841], [3.188, 8.433, -1.841], [3.188, 5.196, -1.841], [3.188, 3.239, -1.841], [4.783, 7.792, -0.92], [4.783, 5.836, -0.92], [4.783, 2.599, -0.92], [4.783, 0.642, -0.92], [1.594, 7.792, -0.92], [1.594, 5.836, -0.92], [1.594, 2.599, -0.92], [1.594, 0.642, -0.92], [1.594, 0.002, 0.92], [1.594, 8.433, 0.92], [1.594, 5.196, 0.92], [1.594, 3.239, 0.92], [4.783, 0.002, 0.92], [4.783, 8.433, 0.92], [4.783, 5.196, 0.92], [4.783, 3.239, 0.92], [6.377, 7.792, 1.841], [6.377, 5.836, 1.841], [6.377, 2.599, 1.841], [6.377, 0.642, 1.841], [3.188, 7.792, 1.841], [3.188, 5.836, 1.841], [3.188, 2.599, 1.841], [3.188, 0.642, 1.841], [3.188, 0.002, 3.682], [3.188, 8.433, 3.682], [3.188, 5.196, 3.682], [3.188, 3.239, 3.682], [6.377, 0.002, 3.682], [6.377, 8.433, 3.682], [6.377, 5.196, 3.682], [6.377, 3.239, 3.682], [1.598, 7.797, 4.597], [1.6, 5.841, 4.598], [1.594, 2.594, 4.579], [1.592, 0.638, 4.607], [4.781, 7.795, 4.597], [4.783, 5.838, 4.607], [4.782, 2.596, 4.582], [4.777, 0.639, 4.611], [1.627, 5.199, 6.423], [1.58, 10.388, 6.444], [4.792, 5.2, 6.442], [1.59, 3.241, 6.412], [4.758, 10.388, 6.451], [4.777, 3.242, 6.42], [4.78, 8.434, 6.45], [1.609, 8.434, 6.45], [0.032, 5.851, 7.328], [6.368, 2.586, 7.302], [3.183, 2.588, 7.304], [0.006, 7.801, 7.337], [6.354, 0.635, 7.361], [3.21, 5.846, 7.394], [3.159, 0.628, 7.399], [3.2, 7.801, 7.381], [0.13, 5.191, 9.127], [3.154, 3.272, 9.114], [6.376, 3.266, 9.128], [0.011, 8.439, 9.186], [6.35, 10.399, 9.21], [3.212, 5.202, 9.24], [3.099, 10.399, 9.272], [3.218, 8.424, 9.274], [1.567, 2.568, 9.954], [4.73, 0.715, 10.074], [4.918, 5.748, 10.087], [4.752, 2.753, 10.089], [1.588, 7.78, 10.127], [1.484, 0.691, 10.168], [1.634, 5.836, 10.187], [4.85, 7.781, 10.211], [5.388, 5.261, 11.727], [4.696, 0.803, 11.821], [2.083, 3.051, 12.247], [0.774, 9.135, 12.284], [3.228, 7.176, 12.385], [1.606, 5.419, 12.442], [0.634, 1.106, 12.57], [4.452, 3.238, 12.636], [3.139, 9.526, 12.742], [5.545, 7.417, 12.792], [3.453, 4.774, 14.26], [6.023, 2.644, 14.302], [0.878, 6.778, 14.339], [2.22, 0.611, 14.357], [4.731, 8.953, 14.429], [1.992, 2.981, 14.701], [0.74, 9.185, 14.767], [3.242, 7.12, 14.783], [5.807, 5.024, 14.782], [4.576, 0.888, 14.825], [3.65, 2.396, 16.484], [2.37, 8.635, 16.529], [1.089, 4.466, 16.46], [6.204, 0.304, 16.516], [4.934, 6.53, 16.493], [3.44, 4.752, 16.835], [2.178, 0.602, 16.872], [0.911, 6.831, 16.877], [6.011, 2.674, 16.859], [4.731, 8.889, 16.902], [5.092, 4.151, 18.599], [3.84, 10.414, 18.678], [2.55, 6.246, 18.596], [1.26, 2.095, 18.619], [0.021, 8.311, 18.656], [4.901, 6.514, 18.972], [3.619, 2.372, 18.974], [2.383, 8.614, 19.023], [1.068, 4.455, 18.954], [6.191, 0.286, 19.006]]}, "structure_relaxed_in_r2scan": {"lattice_angstrom": [[6.377, 0.0, 0.0], [0.0, 10.388, 0.0], [0.723, 2.053, 35.238]], "species": ["P", "P", "P", "P", "P", "Mo", "Mo", "Mo", "Mo", "Mo", "P", "P", "P", "P", "Mo", "Mo", "Mo", "Mo", "P", "Ga", "N", "N", "Ga", "Ga", "Ga", "N", "N", "N", "Ga", "N", "Ga", "N", "N", "Ga", "Ga", "N", "N", "Ga", "Ga", "Ga", "Ga", "N", "N", "N", "N", "N", "N", "Ga", "Ga", "Ga", "Ga", "Ga", "N", "Ga", "N", "Ga", "N", "Ga", "N", "Ga", "N", "Ga", "N", "Ga", "N", "Ga", "N", "Ga", "N", "Ga", "N", "Ga", "N", "Ga", "N", "Ga", "N", "Ga", "N", "Ga", "N", "Ga", "N", "Ga", "N", "Ga", "N", "Ga", "N", "Ga", "N", "Ga", "N", "Ga", "N", "Ga", "N", "Ga", "N", "Ga", "N", "Ga", "N", "Ga", "N", "Ga", "N", "Ga", "N", "Ga", "N", "Ga", "N", "Ga", "N", "Ga", "Ga", "Ga", "N", "Ga", "N", "N", "N", "N", "Ga", "Ga", "Ga", "N", "N", "N", "Ga", "Ga", "N", "N", "N", "Ga", "Ga", "Ga", "N", "Ga", "N", "N", "Ga", "Ga", "N", "N", "Ga", "P", "P", "P", "P", "P", "Mo", "Mo", "Mo", "Mo", "Mo", "P", "P", "P", "P", "P", "Mo", "Mo", "Mo", "Mo", "Mo", "P", "P", "P", "P", "P", "Mo", "Mo", "Mo", "Mo", "Mo", "P", "P", "P", "P", "P", "Mo", "Mo", "Mo", "Mo", "Mo"], "cartesian_positions_angstrom": [[5.778, 3.841, -14.541], [1.922, 1.826, -14.572], [3.295, 5.961, -14.561], [0.713, 8.049, -14.468], [4.494, 10.106, -14.525], [1.736, 4.186, -14.216], [4.259, 2.075, -14.163], [0.452, 10.412, -14.142], [5.626, 6.196, -14.132], [3.097, 8.335, -14.027], [2.237, 10.013, -12.528], [3.369, 3.614, -12.472], [0.88, 5.596, -12.384], [5.709, 1.221, -12.229], [3.268, 5.999, -12.232], [5.716, 3.708, -12.067], [1.745, 1.915, -12.151], [0.932, 8.012, -11.996], [4.793, 7.816, -11.934], [4.833, 0.119, -10.222], [4.734, 8.509, -10.221], [1.57, 3.147, -10.16], [4.786, 5.244, -10.111], [1.551, 5.099, -10.085], [1.582, 10.47, -10.093], [1.499, 8.484, -10.08], [4.888, 3.29, -10.051], [3.147, 5.879, -9.219], [3.24, 2.619, -9.276], [3.237, 0.654, -9.223], [3.132, 7.834, -9.252], [-0.006, 0.628, -9.123], [6.367, 5.861, -9.144], [0.032, 2.566, -9.142], [6.314, 7.797, -9.157], [3.196, 3.242, -7.396], [3.18, 8.441, -7.394], [3.205, 10.401, -7.371], [3.178, 5.191, -7.355], [6.365, 5.193, -7.324], [-0.006, 10.387, -7.314], [6.347, 8.435, -7.342], [0.015, 3.246, -7.318], [4.763, 5.838, -6.434], [1.61, 0.64, -6.439], [1.593, 5.841, -6.435], [4.777, 0.649, -6.422], [1.614, 2.598, -6.44], [4.781, 2.605, -6.44], [1.59, 7.794, -6.447], [4.754, 7.789, -6.433], [4.779, 0.004, -4.589], [4.778, 8.434, -4.603], [4.779, 5.193, -4.59], [4.78, 3.241, -4.601], [1.599, 0.003, -4.596], [1.594, 8.434, -4.611], [1.596, 5.194, -4.593], [1.6, 3.239, -4.602], [3.188, 7.792, -3.682], [3.188, 5.836, -3.682], [3.188, 2.599, -3.682], [3.188, 0.642, -3.682], [6.377, 7.792, -3.682], [6.377, 5.836, -3.682], [6.377, 2.599, -3.682], [6.377, 0.642, -3.682], [6.377, 0.002, -1.841], [6.377, 8.433, -1.841], [6.377, 5.196, -1.841], [6.377, 3.239, -1.841], [3.188, 0.002, -1.841], [3.188, 8.433, -1.841], [3.188, 5.196, -1.841], [3.188, 3.239, -1.841], [4.783, 7.792, -0.92], [4.783, 5.836, -0.92], [4.783, 2.599, -0.92], [4.783, 0.642, -0.92], [1.594, 7.792, -0.92], [1.594, 5.836, -0.92], [1.594, 2.599, -0.92], [1.594, 0.642, -0.92], [1.594, 0.002, 0.92], [1.594, 8.433, 0.92], [1.594, 5.196, 0.92], [1.594, 3.239, 0.92], [4.783, 0.002, 0.92], [4.783, 8.433, 0.92], [4.783, 5.196, 0.92], [4.783, 3.239, 0.92], [6.377, 7.792, 1.841], [6.377, 5.836, 1.841], [6.377, 2.599, 1.841], [6.377, 0.642, 1.841], [3.188, 7.792, 1.841], [3.188, 5.836, 1.841], [3.188, 2.599, 1.841], [3.188, 0.642, 1.841], [3.188, 0.002, 3.682], [3.188, 8.433, 3.682], [3.188, 5.196, 3.682], [3.188, 3.239, 3.682], [6.377, 0.002, 3.682], [6.377, 8.433, 3.682], [6.377, 5.196, 3.682], [6.377, 3.239, 3.682], [1.599, 7.794, 4.603], [1.601, 5.839, 4.595], [1.594, 2.593, 4.587], [1.593, 0.638, 4.606], [4.78, 7.792, 4.603], [4.783, 5.836, 4.603], [4.782, 2.594, 4.587], [4.778, 0.638, 4.607], [1.63, 5.195, 6.428], [1.584, 10.385, 6.452], [4.794, 5.199, 6.446], [1.595, 3.237, 6.414], [4.76, 10.384, 6.455], [4.78, 3.24, 6.418], [4.779, 8.43, 6.448], [1.613, 8.432, 6.447], [0.035, 5.847, 7.321], [6.37, 2.581, 7.312], [3.19, 2.584, 7.317], [0.009, 7.799, 7.342], [6.354, 0.632, 7.361], [3.211, 5.843, 7.393], [3.166, 0.626, 7.398], [3.201, 7.797, 7.394], [0.124, 5.183, 9.131], [3.171, 3.263, 9.119], [6.381, 3.256, 9.128], [0.02, 8.439, 9.177], [6.345, 10.396, 9.226], [3.221, 5.191, 9.25], [3.109, 10.395, 9.282], [3.217, 8.422, 9.277], [1.58, 2.56, 9.945], [4.731, 0.713, 10.082], [4.919, 5.757, 10.074], [4.767, 2.755, 10.117], [1.583, 7.747, 10.116], [1.496, 0.692, 10.145], [1.638, 5.818, 10.174], [4.868, 7.777, 10.217], [5.397, 5.264, 11.752], [4.701, 0.825, 11.87], [2.1, 3.082, 12.248], [0.768, 9.166, 12.296], [3.239, 7.191, 12.383], [1.587, 5.442, 12.46], [0.631, 1.127, 12.615], [4.445, 3.24, 12.644], [3.12, 9.532, 12.749], [5.539, 7.435, 12.785], [3.438, 4.806, 14.234], [6.03, 2.682, 14.31], [0.88, 6.832, 14.354], [2.238, 0.635, 14.356], [4.735, 8.959, 14.418], [1.986, 3.01, 14.691], [0.727, 9.23, 14.763], [3.232, 7.131, 14.767], [5.798, 5.072, 14.723], [4.598, 0.908, 14.769], [3.644, 2.395, 16.454], [2.354, 8.639, 16.497], [1.06, 4.476, 16.424], [6.186, 0.316, 16.507], [4.914, 6.528, 16.476], [3.408, 4.759, 16.827], [2.168, 0.599, 16.864], [0.882, 6.837, 16.858], [5.988, 2.68, 16.848], [4.704, 8.894, 16.894], [5.07, 4.149, 18.568], [3.82, 10.405, 18.634], [2.52, 6.244, 18.567], [1.245, 2.095, 18.594], [-0.007, 8.296, 18.631], [4.874, 6.5, 18.962], [3.601, 2.366, 18.949], [2.347, 8.623, 18.988], [1.033, 4.449, 18.932], [6.167, 0.278, 18.997]]}}, {"contact_face": "(10-11)", "contact_strains_percent": [2.2, -5.4], "area_angstrom2": 66.2, "formula": "Ga64Mo28N64P30", "electron_barrier_eV": 1.3, "hole_barrier_eV": 1.85, "interface_energy_J_per_m2": 2.35, "rough_electron_barriers_at_the_semiconductors_upper_and_lower_faces_from_the_field_in_its_middle_eV": [1.54, 1.07], "k_mesh": [4, 4, 1], "largest_force_eV_per_angstrom": 0.078, "relaxation_settled": true, "thickest_mixed_layer_angstrom": 0.0, "contact_atoms": 58, "contact_atoms_over_3.6_angstrom_from_the_semiconductors": 40, "structure_from_the_learned_potential": {"lattice_angstrom": [[3.188, 5.194, 0.0], [-9.565, 5.194, 0.0], [-5.794, 0.079, 35.135]], "species": ["P", "P", "P", "P", "P", "Mo", "Mo", "Mo", "Mo", "Mo", "P", "P", "P", "P", "P", "Mo", "Mo", "Mo", "N", "Ga", "N", "Ga", "Ga", "N", "N", "Ga", "N", "Ga", "Ga", "N", "Ga", "N", "Ga", "N", "Ga", "N", "Ga", "N", "N", "N", "Ga", "Ga", "N", "N", "N", "N", "Ga", "Ga", "Ga", "Ga", "Ga", "N", "Ga", "N", "Ga", "N", "Ga", "N", "Ga", "N", "Ga", "N", "Ga", "N", "Ga", "N", "Ga", "N", "Ga", "N", "Ga", "N", "Ga", "N", "Ga", "N", "Ga", "N", "Ga", "N", "Ga", "N", "Ga", "N", "Ga", "N", "Ga", "N", "Ga", "N", "Ga", "N", "Ga", "N", "Ga", "N", "Ga", "N", "Ga", "N", "Ga", "N", "Ga", "N", "Ga", "N", "Ga", "N", "Ga", "N", "Ga", "N", "Ga", "N", "Ga", "Ga", "N", "N", "Ga", "N", "N", "Ga", "N", "Ga", "N", "Ga", "Ga", "N", "Ga", "N", "Ga", "Ga", "N", "N", "N", "N", "Ga", "Ga", "N", "Ga", "Ga", "N", "Ga", "Ga", "N", "N", "P", "P", "P", "P", "P", "Mo", "Mo", "Mo", "Mo", "Mo", "P", "P", "P", "P", "P", "Mo", "Mo", "Mo", "Mo", "Mo", "P", "P", "P", "P", "P", "Mo", "Mo", "Mo", "Mo", "Mo", "P", "P", "P", "P", "P", "Mo", "Mo", "Mo", "Mo", "Mo"], "cartesian_positions_angstrom": [[-4.692, 9.053, -14.513], [1.019, 1.832, -14.443], [-4.078, 5.972, -14.37], [-3.446, 2.842, -14.365], [0.405, 4.922, -14.336], [-6.439, 5.719, -14.149], [-7.053, 8.822, -14.143], [-1.339, 1.58, -14.051], [-1.904, 4.627, -14.026], [-2.632, 7.799, -14.034], [-6.171, 7.315, -12.402], [-5.572, 4.433, -12.308], [-1.624, 6.279, -12.286], [2.643, 5.252, -12.282], [-1.065, 3.173, -12.156], [-4.774, 9.202, -12.139], [1.093, 1.862, -12.059], [-3.542, 3.014, -11.976], [-1.684, 3.337, -10.381], [1.599, 5.029, -10.173], [1.507, 3.078, -10.168], [-1.655, 5.331, -10.137], [-4.801, 5.122, -10.054], [-4.766, 8.598, -10.075], [-4.683, 3.178, -10.054], [-7.966, 5.365, -9.961], [0.03, 5.765, -9.243], [-3.199, 7.83, -9.261], [-6.357, 7.828, -9.25], [-3.236, 5.871, -9.204], [-0.06, 2.563, -9.202], [-6.31, 5.881, -9.13], [-3.167, 2.517, -9.137], [-0.104, 0.626, -9.125], [0.005, 5.166, -7.35], [-0.033, 3.223, -7.384], [-3.191, 5.202, -7.346], [-3.179, 8.431, -7.382], [-6.387, 8.424, -7.373], [-3.152, 3.233, -7.364], [-6.363, 5.193, -7.31], [-6.402, 10.368, -7.303], [-1.587, 5.835, -6.462], [-7.978, 5.828, -6.436], [-4.768, 5.834, -6.422], [1.57, 5.825, -6.417], [-7.972, 7.78, -6.453], [-4.78, 7.797, -6.45], [-1.597, 7.794, -6.446], [-1.59, 2.582, -6.407], [-1.593, 5.202, -4.596], [-1.593, 3.245, -4.598], [1.59, 5.184, -4.578], [1.589, 3.231, -4.616], [-4.78, 5.194, -4.583], [-4.78, 3.235, -4.613], [-7.971, 5.192, -4.586], [-4.782, 8.431, -4.61], [-3.188, 2.599, -3.682], [0.0, 5.836, -3.682], [0.0, 2.599, -3.682], [0.0, 0.642, -3.682], [-3.188, 7.792, -3.682], [-3.188, 5.836, -3.682], [-6.377, 7.792, -3.682], [-6.377, 5.836, -3.682], [0.0, 5.196, -1.841], [0.0, 3.239, -1.841], [0.0, 0.002, -1.841], [-6.377, 8.433, -1.841], [-3.188, 5.196, -1.841], [-3.188, 3.239, -1.841], [-6.377, 5.196, -1.841], [-3.188, 8.433, -1.841], [-1.594, 2.599, -0.92], [1.594, 5.836, -0.92], [1.594, 2.599, -0.92], [-7.971, 5.836, -0.92], [-4.783, 2.599, -0.92], [-1.594, 5.836, -0.92], [-4.783, 7.792, -0.92], [-4.783, 5.836, -0.92], [1.594, 5.196, 0.92], [1.594, 3.239, 0.92], [-7.971, 5.196, 0.92], [-4.783, 8.433, 0.92], [-1.594, 5.196, 0.92], [-1.594, 3.239, 0.92], [-4.783, 5.196, 0.92], [-4.783, 3.239, 0.92], [0.0, 2.599, 1.841], [0.0, 0.642, 1.841], [-6.377, 7.792, 1.841], [-6.377, 5.836, 1.841], [-3.188, 2.599, 1.841], [0.0, 5.836, 1.841], [-3.188, 7.792, 1.841], [-3.188, 5.836, 1.841], [0.0, 0.002, 3.682], [-6.377, 8.433, 3.682], [-6.377, 5.196, 3.682], [-3.188, 8.433, 3.682], [0.0, 5.196, 3.682], [0.0, 3.239, 3.682], [-3.188, 5.196, 3.682], [-3.188, 3.239, 3.682], [1.596, 2.59, 4.576], [-7.968, 5.83, 4.598], [-4.778, 7.785, 4.598], [-4.78, 5.829, 4.622], [-1.598, 2.607, 4.587], [1.592, 5.845, 4.58], [-4.784, 2.606, 4.604], [-1.599, 5.84, 4.608], [1.584, 5.193, 6.398], [-7.954, 5.179, 6.43], [1.597, 3.237, 6.408], [-1.597, 3.258, 6.427], [-1.614, 5.219, 6.455], [-4.785, 3.248, 6.452], [-4.776, 8.42, 6.448], [-4.769, 5.206, 6.481], [-0.009, 0.636, 7.296], [0.002, 2.588, 7.282], [0.008, 5.86, 7.326], [-6.383, 7.757, 7.314], [-3.186, 2.629, 7.347], [-6.383, 5.814, 7.39], [-3.181, 7.8, 7.387], [-3.183, 5.846, 7.444], [-6.387, 10.327, 9.094], [-0.003, 5.206, 9.138], [0.035, 3.256, 9.128], [-6.445, 8.393, 9.155], [-3.162, 3.306, 9.191], [-3.163, 8.456, 9.24], [-6.374, 5.217, 9.283], [-3.171, 5.276, 9.363], [1.61, 5.89, 9.984], [-8.032, 7.624, 10.014], [-1.545, 2.67, 10.028], [-8.083, 5.703, 10.102], [-4.814, 7.876, 10.084], [-4.723, 2.64, 10.164], [-1.457, 5.862, 10.177], [-4.819, 5.969, 10.201], [1.697, 5.714, 11.712], [-7.185, 7.901, 12.237], [-2.161, 3.686, 12.229], [-6.518, 4.645, 12.264], [-2.742, 6.808, 12.33], [-5.718, 9.802, 12.459], [-5.108, 6.514, 12.515], [-0.709, 5.555, 12.512], [-0.134, 2.386, 12.666], [-4.527, 3.445, 12.75], [-4.891, 8.236, 14.246], [0.253, 4.086, 14.267], [-8.715, 6.12, 14.292], [-0.378, 7.111, 14.328], [-4.21, 5.11, 14.376], [-7.222, 7.95, 14.668], [-2.091, 3.762, 14.688], [-6.577, 4.826, 14.704], [1.715, 5.885, 14.72], [-2.768, 6.923, 14.742], [2.624, 4.374, 16.454], [-1.201, 2.284, 16.45], [-1.847, 5.394, 16.449], [-5.675, 3.354, 16.487], [-6.315, 6.468, 16.463], [-8.662, 6.186, 16.817], [0.271, 4.089, 16.797], [-3.571, 2.025, 16.797], [-4.22, 5.167, 16.835], [-4.846, 8.274, 16.804], [-7.767, 4.692, 18.603], [1.177, 2.599, 18.614], [0.534, 5.716, 18.533], [-3.31, 3.655, 18.562], [-3.944, 6.777, 18.608], [-6.295, 6.499, 18.958], [2.637, 4.424, 18.965], [-1.189, 2.324, 18.894], [-1.833, 5.469, 18.903], [-5.683, 3.408, 18.951]]}, "structure_relaxed_in_r2scan": {"lattice_angstrom": [[3.188, 5.194, 0.0], [-9.565, 5.194, 0.0], [-6.063, 0.138, 35.201]], "species": ["P", "P", "P", "P", "P", "Mo", "Mo", "Mo", "Mo", "Mo", "P", "P", "P", "P", "P", "Mo", "Mo", "Mo", "N", "Ga", "N", "Ga", "Ga", "N", "N", "Ga", "N", "Ga", "Ga", "N", "Ga", "N", "Ga", "N", "Ga", "N", "Ga", "N", "N", "N", "Ga", "Ga", "N", "N", "N", "N", "Ga", "Ga", "Ga", "Ga", "Ga", "N", "Ga", "N", "Ga", "N", "Ga", "N", "Ga", "N", "Ga", "N", "Ga", "N", "Ga", "N", "Ga", "N", "Ga", "N", "Ga", "N", "Ga", "N", "Ga", "N", "Ga", "N", "Ga", "N", "Ga", "N", "Ga", "N", "Ga", "N", "Ga", "N", "Ga", "N", "Ga", "N", "Ga", "N", "Ga", "N", "Ga", "N", "Ga", "N", "Ga", "N", "Ga", "N", "Ga", "N", "Ga", "N", "Ga", "N", "Ga", "N", "Ga", "N", "Ga", "Ga", "N", "N", "Ga", "N", "N", "Ga", "N", "Ga", "N", "Ga", "Ga", "N", "Ga", "N", "Ga", "Ga", "N", "N", "N", "N", "Ga", "Ga", "N", "Ga", "Ga", "N", "Ga", "Ga", "N", "N", "P", "P", "P", "P", "P", "Mo", "Mo", "Mo", "Mo", "Mo", "P", "P", "P", "P", "P", "Mo", "Mo", "Mo", "Mo", "Mo", "P", "P", "P", "P", "P", "Mo", "Mo", "Mo", "Mo", "Mo", "P", "P", "P", "P", "P", "Mo", "Mo", "Mo", "Mo", "Mo"], "cartesian_positions_angstrom": [[-4.58, 9.054, -14.542], [1.153, 1.824, -14.516], [-3.984, 5.975, -14.455], [-3.33, 2.825, -14.386], [0.504, 4.923, -14.458], [-6.333, 5.71, -14.186], [-6.936, 8.843, -14.171], [-1.217, 1.562, -14.146], [-1.809, 4.658, -14.152], [-2.529, 7.806, -14.057], [-6.076, 7.301, -12.468], [-5.454, 4.434, -12.336], [-1.549, 6.27, -12.32], [2.709, 5.286, -12.286], [-0.938, 3.21, -12.461], [-4.683, 9.225, -12.14], [1.164, 1.919, -12.082], [-3.326, 3.0, -11.944], [-1.777, 3.286, -10.104], [1.592, 5.05, -10.163], [1.509, 3.073, -10.177], [-1.666, 5.242, -10.129], [-4.81, 5.128, -10.066], [-4.759, 8.618, -10.115], [-4.654, 3.191, -10.059], [-7.967, 5.41, -9.967], [0.006, 5.757, -9.231], [-3.168, 7.836, -9.286], [-6.361, 7.845, -9.257], [-3.246, 5.89, -9.21], [-0.135, 2.598, -9.244], [-6.312, 5.902, -9.123], [-3.192, 2.52, -9.06], [-0.1, 0.641, -9.128], [-0.009, 5.158, -7.358], [-0.032, 3.216, -7.374], [-3.205, 5.202, -7.36], [-3.186, 8.441, -7.39], [-6.388, 8.442, -7.378], [-3.194, 3.241, -7.277], [-6.367, 5.201, -7.317], [-6.405, 10.388, -7.315], [-1.602, 5.835, -6.457], [-7.979, 5.835, -6.432], [-4.776, 5.846, -6.418], [1.562, 5.828, -6.418], [-7.98, 7.787, -6.465], [-4.786, 7.804, -6.463], [-1.621, 7.792, -6.426], [-1.599, 2.588, -6.403], [-1.595, 5.199, -4.602], [-1.59, 3.245, -4.582], [1.589, 5.185, -4.587], [1.592, 3.232, -4.612], [-4.78, 5.197, -4.589], [-4.789, 3.239, -4.59], [-7.971, 5.195, -4.593], [-4.783, 8.433, -4.61], [-3.188, 2.599, -3.682], [0.0, 5.836, -3.682], [0.0, 2.599, -3.682], [0.0, 0.642, -3.682], [-3.188, 7.792, -3.682], [-3.188, 5.836, -3.682], [-6.377, 7.792, -3.682], [-6.377, 5.836, -3.682], [0.0, 5.196, -1.841], [0.0, 3.239, -1.841], [0.0, 0.002, -1.841], [-6.377, 8.433, -1.841], [-3.188, 5.196, -1.841], [-3.188, 3.239, -1.841], [-6.377, 5.196, -1.841], [-3.188, 8.433, -1.841], [-1.594, 2.599, -0.92], [1.594, 5.836, -0.92], [1.594, 2.599, -0.92], [-7.971, 5.836, -0.92], [-4.783, 2.599, -0.92], [-1.594, 5.836, -0.92], [-4.783, 7.792, -0.92], [-4.783, 5.836, -0.92], [1.594, 5.196, 0.92], [1.594, 3.239, 0.92], [-7.971, 5.196, 0.92], [-4.783, 8.433, 0.92], [-1.594, 5.196, 0.92], [-1.594, 3.239, 0.92], [-4.783, 5.196, 0.92], [-4.783, 3.239, 0.92], [0.0, 2.599, 1.841], [0.0, 0.642, 1.841], [-6.377, 7.792, 1.841], [-6.377, 5.836, 1.841], [-3.188, 2.599, 1.841], [0.0, 5.836, 1.841], [-3.188, 7.792, 1.841], [-3.188, 5.836, 1.841], [0.0, 0.002, 3.682], [-6.377, 8.433, 3.682], [-6.377, 5.196, 3.682], [-3.188, 8.433, 3.682], [0.0, 5.196, 3.682], [0.0, 3.239, 3.682], [-3.188, 5.196, 3.682], [-3.188, 3.239, 3.682], [1.597, 2.587, 4.58], [-7.968, 5.828, 4.59], [-4.778, 7.784, 4.604], [-4.78, 5.828, 4.613], [-1.597, 2.603, 4.591], [1.593, 5.842, 4.574], [-4.783, 2.602, 4.609], [-1.598, 5.838, 4.603], [1.588, 5.185, 6.401], [-7.953, 5.173, 6.433], [1.602, 3.23, 6.402], [-1.592, 3.25, 6.418], [-1.604, 5.21, 6.459], [-4.776, 3.24, 6.447], [-4.772, 8.415, 6.444], [-4.766, 5.197, 6.48], [-0.005, 0.627, 7.293], [0.006, 2.58, 7.286], [0.017, 5.85, 7.328], [-6.381, 7.752, 7.324], [-3.176, 2.619, 7.357], [-6.379, 5.81, 7.376], [-3.173, 7.79, 7.388], [-3.179, 5.838, 7.425], [-6.388, 10.31, 9.103], [0.001, 5.187, 9.158], [0.042, 3.24, 9.11], [-6.45, 8.378, 9.154], [-3.137, 3.294, 9.187], [-3.14, 8.448, 9.222], [-6.364, 5.204, 9.276], [-3.159, 5.268, 9.356], [1.618, 5.866, 9.997], [-8.041, 7.601, 10.042], [-1.525, 2.643, 10.028], [-8.069, 5.672, 10.093], [-4.796, 7.879, 10.071], [-4.697, 2.634, 10.175], [-1.464, 5.86, 10.147], [-4.813, 5.972, 10.165], [1.725, 5.727, 11.759], [-7.132, 7.946, 12.227], [-2.134, 3.701, 12.242], [-6.471, 4.665, 12.275], [-2.701, 6.814, 12.347], [-5.689, 9.824, 12.457], [-5.074, 6.534, 12.521], [-0.69, 5.563, 12.55], [-0.102, 2.423, 12.635], [-4.503, 3.456, 12.734], [-4.878, 8.244, 14.261], [0.251, 4.095, 14.277], [-8.689, 6.146, 14.29], [-0.37, 7.13, 14.337], [-4.2, 5.124, 14.373], [-7.217, 8.002, 14.658], [-2.094, 3.778, 14.688], [-6.575, 4.838, 14.686], [1.724, 5.886, 14.686], [-2.771, 6.932, 14.73], [2.588, 4.416, 16.464], [-1.232, 2.297, 16.448], [-1.873, 5.414, 16.466], [-5.705, 3.365, 16.49], [-6.351, 6.495, 16.455], [-8.704, 6.225, 16.806], [0.23, 4.118, 16.798], [-3.616, 2.057, 16.802], [-4.274, 5.196, 16.834], [-4.888, 8.31, 16.786], [-7.851, 4.732, 18.581], [1.088, 2.636, 18.612], [0.449, 5.743, 18.55], [-3.382, 3.688, 18.581], [-4.036, 6.819, 18.58], [-6.39, 6.551, 18.949], [2.538, 4.465, 18.963], [-1.284, 2.379, 18.908], [-1.93, 5.513, 18.923], [-5.766, 3.451, 18.935]]}}, {"contact_face": "(11-20)", "contact_strains_percent": [-0.9, -6.2], "area_angstrom2": 33.1, "formula": "Ga32Mo13N32P15", "electron_barrier_eV": 0.81, "hole_barrier_eV": 2.34, "interface_energy_J_per_m2": 2.1, "rough_electron_barriers_at_the_semiconductors_upper_and_lower_faces_from_the_field_in_its_middle_eV": [0.48, 1.15], "k_mesh": [6, 6, 1], "largest_force_eV_per_angstrom": 0.08, "relaxation_settled": true, "thickest_mixed_layer_angstrom": 0.0, "contact_atoms": 28, "contact_atoms_over_3.6_angstrom_from_the_semiconductors": 20, "structure_from_the_learned_potential": {"lattice_angstrom": [[3.188, 5.194, 0.0], [-3.188, 5.194, 0.0], [1.155, -3.148, 34.608]], "species": ["Mo", "P", "Mo", "P", "P", "Ga", "N", "Ga", "N", "Ga", "N", "N", "Ga", "Ga", "N", "Ga", "N", "N", "N", "Ga", "Ga", "Ga", "N", "Ga", "N", "Ga", "N", "Ga", "N", "Ga", "N", "Ga", "N", "Ga", "N", "Ga", "N", "Ga", "N", "Ga", "N", "Ga", "N", "Ga", "N", "Ga", "N", "Ga", "N", "Ga", "N", "Ga", "N", "Ga", "Ga", "N", "N", "Ga", "N", "Ga", "N", "N", "Ga", "Ga", "N", "Ga", "N", "Ga", "N", "P", "P", "Mo", "P", "P", "Mo", "Mo", "Mo", "Mo", "P", "P", "Mo", "Mo", "P", "P", "Mo", "Mo", "P", "P", "Mo", "Mo", "P", "P"], "cartesian_positions_angstrom": [[2.512, 5.814, -12.678], [0.156, 8.753, -12.654], [0.939, 3.138, -12.464], [-1.456, 6.073, -12.44], [-1.334, 2.704, -11.573], [1.597, 5.201, -10.233], [1.502, 3.228, -10.185], [-1.564, 5.269, -10.133], [-1.568, 3.242, -9.995], [-0.092, 7.801, -9.231], [0.029, 5.849, -9.219], [0.015, 0.615, -9.19], [0.064, 2.565, -9.111], [0.012, 5.2, -7.362], [-0.018, 8.415, -7.378], [0.002, 10.366, -7.346], [0.004, 3.243, -7.323], [-1.589, 5.826, -6.446], [1.6, 5.833, -6.444], [1.584, 7.788, -6.44], [-1.591, 7.784, -6.414], [1.594, 5.198, -4.594], [1.596, 3.241, -4.595], [-1.593, 5.192, -4.594], [-1.598, 3.236, -4.607], [0.0, 2.599, -3.682], [0.0, 0.642, -3.682], [0.0, 7.792, -3.682], [0.0, 5.836, -3.682], [0.0, 0.002, -1.841], [0.0, 8.433, -1.841], [0.0, 5.196, -1.841], [0.0, 3.239, -1.841], [1.594, 2.599, -0.92], [-1.594, 5.836, -0.92], [-1.594, 2.599, -0.92], [1.594, 5.836, -0.92], [-1.594, 5.196, 0.92], [-1.594, 3.239, 0.92], [1.594, 5.196, 0.92], [1.594, 3.239, 0.92], [0.0, 7.792, 1.841], [0.0, 5.836, 1.841], [0.0, 2.599, 1.841], [0.0, 0.642, 1.841], [0.0, 5.196, 3.682], [0.0, 3.239, 3.682], [0.0, 0.002, 3.682], [0.0, 8.433, 3.682], [-1.601, 2.599, 4.582], [1.596, 5.837, 4.613], [1.6, 2.595, 4.576], [-1.595, 5.833, 4.62], [1.599, 5.193, 6.436], [-1.592, 5.194, 6.448], [1.605, 3.238, 6.424], [-1.613, 3.24, 6.436], [0.002, 2.575, 7.266], [0.014, 5.859, 7.374], [-0.012, 7.807, 7.362], [-0.006, 0.616, 7.412], [0.004, 3.258, 9.043], [0.014, 5.198, 9.175], [0.024, 10.389, 9.268], [-0.044, 8.43, 9.306], [-1.545, 2.678, 10.061], [-1.553, 5.825, 10.155], [1.482, 2.589, 10.146], [1.604, 5.85, 10.228], [1.272, 5.754, 11.976], [-0.117, 2.96, 11.978], [-1.095, 5.235, 12.11], [0.56, 9.405, 13.56], [-1.021, 6.927, 13.654], [1.292, 3.929, 13.663], [-0.281, 1.265, 13.687], [0.492, 7.804, 15.351], [-1.115, 5.203, 15.351], [1.305, 5.622, 15.316], [-0.288, 3.01, 15.304], [1.274, 3.909, 16.986], [-0.313, 1.307, 16.982], [-1.092, 6.92, 16.998], [0.503, 9.512, 16.999], [-1.108, 5.211, 18.652], [0.473, 7.799, 18.669], [-0.3, 3.022, 18.648], [1.302, 5.612, 18.658], [-0.308, 1.334, 20.307], [1.278, 3.87, 20.278], [0.548, 9.537, 20.307], [-1.071, 6.855, 20.412]]}, "structure_relaxed_in_r2scan": {"lattice_angstrom": [[3.188, 5.194, 0.0], [-3.188, 5.194, 0.0], [1.13, -3.165, 34.666]], "species": ["Mo", "P", "Mo", "P", "P", "Ga", "N", "Ga", "N", "Ga", "N", "N", "Ga", "Ga", "N", "Ga", "N", "N", "N", "Ga", "Ga", "Ga", "N", "Ga", "N", "Ga", "N", "Ga", "N", "Ga", "N", "Ga", "N", "Ga", "N", "Ga", "N", "Ga", "N", "Ga", "N", "Ga", "N", "Ga", "N", "Ga", "N", "Ga", "N", "Ga", "N", "Ga", "N", "Ga", "Ga", "N", "N", "Ga", "N", "Ga", "N", "N", "Ga", "Ga", "N", "Ga", "N", "Ga", "N", "P", "P", "Mo", "P", "P", "Mo", "Mo", "Mo", "Mo", "P", "P", "Mo", "Mo", "P", "P", "Mo", "Mo", "P", "P", "Mo", "Mo", "P", "P"], "cartesian_positions_angstrom": [[2.526, 5.83, -12.652], [0.188, 8.787, -12.635], [0.907, 3.184, -12.515], [-1.424, 6.107, -12.468], [-1.329, 2.718, -11.584], [1.597, 5.194, -10.246], [1.514, 3.239, -10.153], [-1.574, 5.287, -10.138], [-1.573, 3.266, -9.991], [-0.089, 7.804, -9.229], [0.025, 5.858, -9.216], [0.013, 0.636, -9.177], [0.056, 2.582, -9.116], [0.01, 5.208, -7.374], [-0.016, 8.425, -7.366], [0.001, 10.378, -7.357], [-0.0, 3.253, -7.31], [-1.588, 5.834, -6.436], [1.598, 5.839, -6.437], [1.582, 7.792, -6.441], [-1.593, 7.79, -6.42], [1.594, 5.198, -4.603], [1.596, 3.242, -4.585], [-1.593, 5.192, -4.604], [-1.598, 3.238, -4.595], [0.0, 2.599, -3.682], [0.0, 0.642, -3.682], [0.0, 7.792, -3.682], [0.0, 5.836, -3.682], [0.0, 0.002, -1.841], [0.0, 8.433, -1.841], [0.0, 5.196, -1.841], [0.0, 3.239, -1.841], [1.594, 2.599, -0.92], [-1.594, 5.836, -0.92], [-1.594, 2.599, -0.92], [1.594, 5.836, -0.92], [-1.594, 5.196, 0.92], [-1.594, 3.239, 0.92], [1.594, 5.196, 0.92], [1.594, 3.239, 0.92], [0.0, 7.792, 1.841], [0.0, 5.836, 1.841], [0.0, 2.599, 1.841], [0.0, 0.642, 1.841], [0.0, 5.196, 3.682], [0.0, 3.239, 3.682], [0.0, 0.002, 3.682], [0.0, 8.433, 3.682], [-1.602, 2.598, 4.591], [1.598, 5.836, 4.602], [1.602, 2.593, 4.585], [-1.595, 5.832, 4.609], [1.604, 5.188, 6.438], [-1.587, 5.188, 6.452], [1.611, 3.234, 6.414], [-1.61, 3.235, 6.428], [0.008, 2.57, 7.277], [0.019, 5.857, 7.351], [-0.01, 7.804, 7.378], [0.002, 0.61, 7.397], [0.014, 3.258, 9.03], [0.024, 5.19, 9.17], [0.025, 10.368, 9.277], [-0.038, 8.415, 9.288], [-1.538, 2.656, 10.054], [-1.542, 5.796, 10.129], [1.484, 2.571, 10.175], [1.607, 5.848, 10.189], [1.242, 5.733, 11.972], [-0.137, 2.965, 11.95], [-1.138, 5.262, 12.13], [0.544, 9.396, 13.594], [-1.023, 6.982, 13.657], [1.247, 3.969, 13.659], [-0.292, 1.289, 13.705], [0.473, 7.825, 15.388], [-1.155, 5.237, 15.338], [1.285, 5.631, 15.343], [-0.309, 3.03, 15.336], [1.238, 3.928, 17.035], [-0.356, 1.331, 17.012], [-1.117, 6.928, 17.038], [0.491, 9.537, 17.041], [-1.143, 5.235, 18.739], [0.44, 7.83, 18.726], [-0.33, 3.044, 18.694], [1.27, 5.638, 18.7], [-0.335, 1.346, 20.339], [1.254, 3.9, 20.333], [0.507, 9.546, 20.378], [-1.074, 6.895, 20.475]]}}], "notes_on_the_results": {"notes": ["the search could add or remove atoms at the chemical potentials given, as if from a reservoir, and the interface energy includes what that gained; had the two crystals been their only source, with pure elements left over, the same cells would give 2.49 J/m², or less if those elements reacted in turn"]}, "run_times": ["structure search with the learned potential PET-MAD, 5 runs (92 to 187 atoms): 334 to 796 s each on 16 vCPUs (AMD EPYC, Intel Xeon).", "r²SCAN relaxation in our DFT code, 4 runs (92 to 187 atoms): 174 to 379 s each on 16 vCPUs (AMD EPYC).", "r²SCAN single point in our DFT code (186 atoms): 1,244 s on 16 vCPUs (AMD EPYC).", "r²SCAN single point in our DFT code, 3 runs (92 to 187 atoms): 150 to 254 s each on 16 vCPUs (AMD EPYC, Intel Xeon)."]}